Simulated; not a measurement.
{"formula": "ZrTi3C2", "space_group": "P-3m1", "property": "optical response and colour of a metal", "method": {"name": "r²SCAN", "program": "dft", "known_error": "In our tests on 21 metals, its reflectance near 633 nm missed the measured one by 4 percentage points in the median, but by 19 to 28 in copper, TiN and AuAl₂, and in an earlier test by 38 in VN."}, "notes": ["The spectrum is that of independent particles, without local fields or spin–orbit coupling. The free electrons' damping isn't calculated, but taken as 0.1 eV. The transitions between bands are smeared by 0.1 eV, and their lifetimes, which would smooth peaks and dips, are left out.", "A reflectance is a flat surface's at normal incidence, and the colour is that of its mirror reflection in daylight. They and ε are means over polarisations. The film is free-standing and has that mean ε, and the sunlight is AM1.5G. The sphere is far smaller than the wavelength, and a value for a range is a mean over photon energy. The dip is the lowest clear local minimum from 390 to 750 nm, and its place is only rough.", "These are the figures of the magnetic order that is given, and can change much with that order. The plasma energy and colour can be far off if the moments are false.", "The lowest plasmon is taken as the first energy at which ε₁ rises through zero with an ε₂ under 2, or under 5 if that zero is sharp. The strongest peak of energy loss can lie far higher. Over 8 eV ε₁ often grazes zero, so the plasmon can be many eV wide, and another zero could have counted. Its energy hasn't been tested against measurement."], "caution": "The crystal's structure or ground state is in some doubt; see the notes after the results.", "values": {"unscreened_plasma_energy_of_free_electrons_eV": 2.51, "least_unscreened_plasma_energy_over_polarisations_eV": 2.23, "polarisation_of_plasmon_and_onset": "across c", "lowest_plasmon_eV": 16.63, "interband_onset_eV": null, "reflectance_percent": {"450 nm": 40, "550 nm": 37, "633 nm": 40, "650 nm": 41}, "permittivity_at_633_nm": {"ε1": 3.7, "ε2": 12}, "dip_in_reflectance": {"wavelength_nm": 550, "reflectance_percent": 37}, "interband_ε2": {"0.5 eV": 62, "0.75 eV": 37, "1 eV": 26, "1.25 eV": 18, "1.5 eV": 14, "2 eV": 11, "3 eV": 12, "5 eV": 11}, "colour_CIELAB": {"L*": 68, "a*": 3, "b*": -2, "C*": 3}, "sunlight_absorbed_by_an_opaque_piece_percent": 52, "daylight_through_a_10_nm_film_percent": 38, "width_of_hyperbolic_range_eV": 0.0, "absorption_of_a_small_sphere_in_water_um2_per_um3": {"400 to 700 nm": 13, "700 to 1350 nm": 7.8}, "mean_interband_ε2_from_800_to_2500_nm": 28}, "structure": {"cell": {"a": 6.247, "c": 5.102}, "sites": [["Zr", "2d", "1/3", "2/3", 0.2688], ["Ti", "6i", 0.1678, 0.8322, 0.7793], ["C", "1a", 0, 0, 0], ["C", "3e", 0.5, 0, 0]], "relaxed_in": "r²SCAN", "starting_structure": "a calculated one from the Alexandria database"}, "ground_state": {"method": "r²SCAN", "program": "dft", "energy_above_hull_meV_per_atom": 78, "magnetic_order": "ferromagnetic", "kind_of_order_is_decided_in_this_method": false}, "notes_on_the_results": {"notes": ["The free electrons' plasma energy is 2.51 eV (2.6 across c and 2.2 along c). The plasmon is given for light polarised across c, where the crystal conducts best. That polarisation's ε₁ first rises through zero at 1.45 eV, but with an ε₂ of 14 that is too damped to count as a plasmon. The lowest zero that is sharp, or has little loss, is the plasmon at 16.63 eV.", "Up to 8 eV, the mean ε₂ of the transitions between bands has a local peak of 14 at 3.4 eV. For light polarised across c, the ε₂ of the transitions between bands is already over 1 at 0.3 eV, the lowest energy that is looked at, so no onset is given. A clear window, in which it stays under 1 just above the plasmon, is looked for only where the plasmon lies under 5 eV.", "At 633 nm, depending on the polarisation, it reflects 39% across c and 42% along c, a contrast of 3 points.", "The absorption of a small sphere of it in water has no strong, clear peak between 0.5 and 5 eV, but rises to 50 μm² per μm³ by 5 eV. The sphere's plasmon needs ε₁ near −3.5 and a small ε₂.", "From 0.79 eV to 1.45 eV, ε₁ is negative for one polarisation and positive for another, and that is the widest of several such stretches. But to count as hyperbolic it has to be larger in size than ε₂ in both, and no such range is 0.05 eV wide. Within that stretch it comes nearest at 1.31 eV, where ε is −2.9 + 17i across c and 2.9 + 17i along c.", "The remaining notes are on the crystal's structure and ground state.", "The magnetic order is undecided, since a rougher run with opposed spins, which are slight within the atomic spheres, ended near or below parallel spins and wasn't followed up. DFT often gives a metal weak moments that the real one lacks, so this one's may not be real."]}, "run_times": {"this_property": ["r²SCAN single point with independent-particle optics (12 atoms, 640 k-points, 94 empty bands, spin-polarised): 26 min on 16 vCPUs (AMD EPYC)."]}}